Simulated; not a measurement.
{"formula": "Ca8Sb5Te", "space_group": "I-4", "property": "surface energy and work function", "of": {"face": "(1 0 1)", "terminations": ["Sb, with Ca at 0.67 Å and Te at 0.82 Å beneath it as cut", "Ca, with Sb at 0.13 Å and 2 Ca at 0.99 Å beneath it as cut"]}, "method": {"name": "r²SCAN+rVV10 on a slab", "program": "dft", "known_error": "In our r²SCAN tests, work functions were 0.2 eV too low on average and up to 0.7 (37 faces of 16 crystals), and five elements' mean surface energies within 21% of measurement; compounds' are untested."}, "notes": ["The surface stress is rough: in our test on one face of a metal, it went from 0.8 to 1.9 N/m with the mesh and the thickness.", "The slab's two sides differ, so its energy and stress are their means, and any pair of numbers is in the order of the terminations.", "The slab is bare and stoichiometric. A learned potential (PET-OMat) chose its cut and starting positions, from which r²SCAN+rVV10 relaxed it, with its middle held. A reconstruction may have been missed, and no other thickness was tried.", "The values leave out spin–orbit coupling."], "values": {"mean_surface_energy_J_per_m2": 0.88, "work_function_eV": [4.26, 3.39], "mean_tensile_surface_stress_averaged_over_directions_N_per_m": -0.3, "outer_atoms_move_out_from_slab_middle_A": [{"Sb": -0.33}, {"Ca": -0.18}]}, "structure": {"cell": {"a": 9.424, "c": 9.438}, "sites": [["Ca", "8g", 0.0729, 0.1736, 0.3004], ["Ca", "8g", 0.0758, 0.3226, 0.9436], ["Sb", "2a", 0, 0, 0], ["Sb", "8g", 0.1275, 0.2511, 0.622], ["Te", "2c", 0, 0.5, 0.25]], "relaxed_in": "r²SCAN+rVV10", "starting_structure": "a calculated one from the Alexandria database", "slab": {"atoms": 28, "thickness_A": 13.3, "surface_cell": {"a": 8.17, "b": 8.17, "gamma": 70.5}}}, "ground_state": {"method": "r²SCAN+rVV10", "program": "dft", "energy_above_hull_meV_per_atom": 12, "magnetic_order": "none"}, "notes_on_the_results": {"notes": ["The cut breaks 14.3 Ca–Sb (3.15 to 3.36 Å), 6.4 Ca–Ca (3.58 to 3.65 Å) and 4.8 Ca–Te (3.19 to 3.42 Å) bonds per nm², for the two new faces together.", "Another cut of this face gives 0.87 J/m², as the mean of its two sides.", "The remaining notes are on the crystal's structure and ground state.", "The ground state's Fermi level lies about 0.5 eV below a gap of about 1.4 eV, with 1 hole between them for every 14 atoms."]}, "run_times": {"this_property": ["The learned potential PET-OMat, first guess at the structure, which DFT may not use (14 atoms): 10 s on 4 vCPUs (AMD EPYC).", "The learned potential PET-OMat, screening and relaxations of candidate slabs, 4 runs (at most 112 atoms): from 52 s (1 face) to 4.3 min (13 faces) on 16 vCPUs, summing to 8.3 min.", "r²SCAN+rVV10 relaxation in a fixed cell, 6 runs (cell with vacuum): from 78 s (28 atoms, 25 k-points, 4 steps) to 3.7 min (28 atoms, 25 k-points, 5 steps) on 16 vCPUs, summing to 13 min.", "r²SCAN+rVV10 single point, 10 runs: from 70 s (14 atoms, 490 k-points) to 4.9 min (56 atoms, 28 k-points, cell with vacuum) on 16 vCPUs, summing to 23 min.", "r²SCAN+rVV10 single point with band energies, 2 runs (28 atoms, 49 k-points, bands at 20 k-points, cell with vacuum): 96 s to 3.2 min each on 16 vCPUs.", "Together these used 13 vCPU-hours.", "These runs were for 6 cuts of its faces together."]}}